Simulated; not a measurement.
{"property": "hyperfine couplings of a paramagnetic defect, as ESR and ENDOR would see them", "host": "wurtzite GaN", "formula": "GaN", "defect": "Ca on a site of Ga next to Sc on a site of Ga", "symbol": "Ca_Ga–Sc_Ga", "charge": 0, "spin_S": "1/2", "method": "Every coupling is calculated by DFT, and not measured, in the plane-wave PAW program VASP 6.6.1 (a patched build), with the tensors as in Szász, Hornos, Marsman and Gali (Phys. Rev. B 88, 075202). Each is under its method's name: the screened hybrid HSE06; DD-PBE0, an unscreened hybrid with a share of 1/ε∞ = 0.184 of exact exchange (with ε∞ from r²SCAN in our DFT code); the meta-GGA r²SCAN; or the GGA PBEsol. With less exact exchange a trapped carrier tends to spread further. The cell has 156 sites, on r²SCAN's lattice from our DFT code, with the Γ point alone, a cutoff of 405 eV and the PAW files Ca_sv_GW, Ga_d_GW, N and Sc_sv. The starting structure and the spin came from an earlier search over sites, shapes and spins, in r²SCAN and HSE06 in our DFT code. HSE06 relaxed it at that spin, aiming at forces under 0.05 eV/Å. Each method was then made self-consistent at that one structure and spin, from HSE06's orbitals. To show the one k-point's error, which is probably smaller in the hybrids, PBEsol was also run on a 2×2×2 Monkhorst–Pack mesh. The contact term includes VASP's perturbative term for the core's polarisation at N and Sc, which VASP finds with a GGA's potential in every method. It leaves out the frozen core's polarisation at Ca and Ga. The calculation is scalar-relativistic, with no spin–orbit coupling, and so has no g shift and no orbital term. It has no vibrations either. Nuclear spins, moments and abundances are from EasySpin's table, after Stone (IAEA INDC(NDS)-0658 and 0650).", "lab_check": "For nuclei other than transition-metal guests' own, the method passed its check against 73 measured couplings of 45 centres: HSE06's median error in a coupling's size was 7%, with 65 within 30%. DD-PBE0's was 7%, r²SCAN's 10% and PBEsol's 19%. HSE06's median error in 16 measured quadrupole couplings' sizes was 8%, and 58 of 71 centres had the point group of their source's model. Signs weren't checked, and many of the measured values were read from abstracts or from others' tables. Another 8 measured centres have no finished calculation.", "known_error": "In tests in HSE06 on a few centres, the largest coupling of the atom with the most spin changed by up to 7% in a cell twice as large (5 centres, in SiC, AlN, Si₃N₄ and HfO₂), by up to 3% with a higher cutoff and finer grids (9 centres), and by under 1% when relaxed further (10). In the first two of those tests, weaker couplings changed by up to 11% and 6%. All of those were at the Γ point. For five more centres in smaller cells of InGaZnO₄, In₂O₃ and ZnO, three of them at a mean-value point, the higher cutoff and finer grids changed none by over 4%. In narrower gaps the spin reaches further, and the errors are larger: for Se⁺ in Si, in PBEsol, 512 sites on a mesh changed the nearest Si's coupling by about 20%, and a weaker one by over a factor of two. Each PAW file was tested on a few small radicals or free ions, against all-electron X2C in PySCF in the same functional, with the coupling's operator by our own code. Each isotope below has VASP's error in a for the worst test with s-like spin, and for the worst with pure p or d spin, whose a comes from polarisation alone, where there was such a test. Those errors are percentages of the all-electron HSE06 value, and a positive one lies on the side away from zero. With p or d spin, much of r²SCAN's and PBEsol's difference from HSE06 in a is this error in the core's treatment, so b and the atoms' spins compare the functionals more fairly. The field gradients weren't tested in that way. Quadrupole couplings of B, Zn, Ga, Ge and In may be somewhat off. Searching 61 defects again, with three times the random moves, found a lower state at 7 of their 183 stable charges (4%).", "definitions": "Couplings are for H = S·A·I, with the state's whole spin S, and include the sign of the isotope's magnetic moment. The isotropic part a is the contact term. The axial part b is half of the dipolar principal value of largest size, so an axial tensor has a + 2b along its axis and a − b across it. At g = 2, 28.0 MHz splits a line by 1 mT. Vzz is the electric field gradient's principal value of largest size, and η is |Vxx − Vyy|/|Vzz|. In the methods other than HSE06, b and Vzz are from the principal values whose axes lie nearest to HSE06's. An atom's spin is the net spin, in electrons, of all the space that is nearer to it than to any other atom, so a vacancy's is shared among its neighbours. The parts by angular momentum are those within its PAW sphere, which misses much of a diffuse orbital and can take in some of a neighbour's. Places are in Å from the defect's middle. They and the axes are in the Cartesian frame of the primitive cell below. A small v is a vacancy.", "structure_in_HSE06": {"in_words": "One Ca lies on a 4-fold site of Ga, with 4 N at 2.19 to 2.25 Å. One Sc lies on a 4-fold site of Ga, with 4 N at 2.01 to 2.08 Å. Those two atoms are 3.34 Å apart.", "atoms_as_element_x_y_z_spin": ["Ca -0.86 0.45 -1.36 0.04", "Sc 0.86 -0.45 1.36 0.00", "N -0.84 0.51 0.88 0.00", "N 2.55 0.54 0.71 0.00", "N 0.84 -2.41 0.71 0.00", "N 0.85 -0.45 3.44 0.00", "N -0.75 2.57 -1.92 0.01", "N 1.04 -0.56 -1.88 0.01", "N -2.72 -0.65 -1.98 0.77"]}, "spin_on_all_atoms_by_element": {"HSE06": {"Ca": 0.04, "Ga": -0.02, "N": 0.98, "Sc": 0.0}, "DD-PBE0": {"Ca": 0.04, "Ga": -0.02, "N": 0.98, "Sc": 0.0}, "r²SCAN": {"Ca": 0.04, "Ga": -0.03, "N": 0.99, "Sc": 0.0}, "PBEsol": {"Ca": 0.03, "Ga": 0.0, "N": 0.97, "Sc": 0.0}, "PBEsol on the mesh": {"Ca": 0.04, "Ga": 0.0, "N": 0.96, "Sc": 0.0}}, "isotopes": {"⁴³Ca": {"I": "7/2", "γ/2π_MHz/T": -2.869, "Q_barn": -0.0408, "natural_abundance_percent": 0.135, "tests_on_radicals": {"with s-like spin": {"all_electron_a_in_HSE06_MHz": -299, "VASP's_error_percent": {"HSE06": 2, "r²SCAN": 3, "PBEsol": 3}}, "VASP's_error_in_b_in_HSE06_percent": -3}}, "⁴⁵Sc": {"I": "7/2", "γ/2π_MHz/T": 10.359, "Q_barn": -0.22, "natural_abundance_percent": 100.0, "tests_on_radicals": {"with pure d spin": {"all_electron_a_in_HSE06_MHz": -230, "VASP's_error_percent": {"HSE06": 3, "r²SCAN": -24, "PBEsol": 4}}, "with s-like spin": {"all_electron_a_in_HSE06_MHz": 1569, "VASP's_error_percent": {"HSE06": -4, "r²SCAN": 1, "PBEsol": -4}}, "VASP's_error_in_b_in_HSE06_percent": 13}}, "¹⁴N": {"I": "1", "γ/2π_MHz/T": 3.078, "Q_barn": 0.02044, "natural_abundance_percent": 99.632, "tests_on_radicals": {"with s-like spin": {"all_electron_a_in_HSE06_MHz": 127, "VASP's_error_percent": {"HSE06": 2, "r²SCAN": 13, "PBEsol": 5}}, "with pure p spin": {"all_electron_a_in_HSE06_MHz": 26.2, "VASP's_error_percent": {"HSE06": 6, "r²SCAN": 67, "PBEsol": 22}}, "VASP's_error_in_b_in_HSE06_percent": 3}}, "⁶⁹Ga": {"I": "3/2", "γ/2π_MHz/T": 10.248, "Q_barn": 0.171, "natural_abundance_percent": 60.108, "tests_on_radicals": {"with s-like spin": {"all_electron_a_in_HSE06_MHz": 1783, "VASP's_error_percent": {"HSE06": -1, "r²SCAN": -3, "PBEsol": 0}}, "with pure p spin": {"all_electron_a_in_HSE06_MHz": -310, "VASP's_error_percent": {"HSE06": 22, "r²SCAN": 31, "PBEsol": 5}}, "VASP's_error_in_b_in_HSE06_percent": -2}}}, "about_the_shells": "No symmetry was imposed on the runs. The approximate point group has those of the crystal's operations that keep the nearby atoms within 0.07 Å (0.2 Å in a flexible network, if its bonds match), and the main spins and their couplings within 15%, in HSE06 or on a mesh if one was run. Spins and tensors are averaged over it, since the supercell and its k-point often have less symmetry than the defect. Where they split like nuclei by more than that, the group found is too low. A shell is the nuclei of one element that lie about as far from the defect's middle and whose principal values match within about 5% of the largest, by symmetry or by chance. Its values are their mean, and its place, neighbours and axis are those of one of them. Only the defect's own atoms, those with the most spin and the most strongly coupled are given, and none that lies nearly as close to the defect's image in the next cell. The values are for one frozen structure, whose spin can be gathered on fewer atoms than ESR finds. A real centre that hops or tunnels between like distortions shows their average, and one on another of the host's sites may differ.", "approximate_point_group": "C1", "shells": [{"nucleus": "⁴³Ca", "count": 1, "role": "the defect's own", "place_Å": "-0.86 0.45 -1.36", "from_the_nearest_atom_with_the_most_spin_Å": 2.25, "neighbours": "4 N at 2.19 to 2.25 Å", "spin_on_each_atom": {"HSE06": 0.042, "DD-PBE0": 0.041, "r²SCAN": 0.038, "PBEsol": 0.032, "PBEsol on the mesh": 0.035}, "spin_in_its_sphere_in_HSE06": {"s": 0.004, "p": 0.012, "d": 0.027}, "isotropic_a_MHz": {"HSE06": -13.5, "DD-PBE0": -7.53, "r²SCAN": -3.21, "PBEsol": 3.81, "PBEsol on the mesh": 5.3}, "axial_b_MHz": {"HSE06": -7.17, "DD-PBE0": -7.12, "r²SCAN": -6.69, "PBEsol": -5.04, "PBEsol on the mesh": -6.02}, "principal_values_in_HSE06_MHz": [-27.9, -6.4, -6.31], "axis_of_b_in_HSE06": "0.83 0.51 0.24", "quadrupole_coupling_eQVzz/h_MHz": {"HSE06": -3.4, "DD-PBE0": -3.25, "r²SCAN": -2.66, "PBEsol": -1.47, "PBEsol on the mesh": -2.0}, "η_in_HSE06": 0.49}, {"nucleus": "⁴⁵Sc", "count": 1, "role": "the defect's own", "place_Å": "0.86 -0.45 1.36", "from_the_nearest_atom_with_the_most_spin_Å": 4.9, "neighbours": "4 N at 2.01 to 2.08 Å", "spin_on_each_atom": {"HSE06": 0.0, "DD-PBE0": 0.0, "r²SCAN": 0.0, "PBEsol": 0.001, "PBEsol on the mesh": 0.001}, "isotropic_a_MHz": {"HSE06": -0.05, "DD-PBE0": -0.1, "r²SCAN": -0.15, "PBEsol": -0.44, "PBEsol on the mesh": -0.11}, "core's_part_of_a_in_HSE06_MHz": -0.01, "axial_b_MHz": {"HSE06": 0.13, "DD-PBE0": 0.12, "r²SCAN": 0.12, "PBEsol": 0.09, "PBEsol on the mesh": 0.1}, "principal_values_in_HSE06_MHz": [-0.28, 0.2, -0.08], "quadrupole_coupling_eQVzz/h_MHz": {"HSE06": 8.92, "DD-PBE0": 8.94, "r²SCAN": 8.95, "PBEsol": 9.04, "PBEsol on the mesh": 8.94}, "η_in_HSE06": 0.78}, {"nucleus": "¹⁴N", "count": 1, "role": "the one with the most spin in HSE06", "place_Å": "-2.72 -0.65 -1.98", "neighbours": "3 Ga at 1.96 to 1.99 Å and 1 Ca at 2.25 Å", "spin_on_each_atom": {"HSE06": 0.768, "DD-PBE0": 0.722, "r²SCAN": 0.642, "PBEsol": 0.41, "PBEsol on the mesh": 0.452}, "spin_in_its_sphere_in_HSE06": {"s": 0.02, "p": 0.508}, "isotropic_a_MHz": {"HSE06": 28.7, "DD-PBE0": 25.6, "r²SCAN": 44.0, "PBEsol": 13.4, "PBEsol on the mesh": 14.4}, "core's_part_of_a_in_HSE06_MHz": -36.9, "axial_b_MHz": {"HSE06": 36.2, "DD-PBE0": 34.3, "r²SCAN": 30.9, "PBEsol": 19.0, "PBEsol on the mesh": 21.0}, "principal_values_in_HSE06_MHz": [101, -7.53, -7.47], "axis_of_b_in_HSE06": "0.82 0.48 0.31", "quadrupole_coupling_eQVzz/h_MHz": {"HSE06": 3.97, "DD-PBE0": 3.57, "r²SCAN": 2.73, "PBEsol": 0.55, "PBEsol on the mesh": 0.93}, "η_in_HSE06": 0.02}, {"nucleus": "⁶⁹Ga", "count": 1, "place_Å": "-2.38 -2.41 -1.18", "from_the_nearest_atom_with_the_most_spin_Å": 1.96, "neighbours": "4 N at 1.92 to 1.96 Å", "spin_on_each_atom": {"HSE06": -0.008, "DD-PBE0": -0.007, "r²SCAN": -0.008, "PBEsol": -0.002, "PBEsol on the mesh": -0.002}, "spin_in_its_sphere_in_HSE06": {"s": -0.005, "p": -0.012, "d": 0.008}, "isotropic_a_MHz": {"HSE06": -96.0, "DD-PBE0": -91.6, "r²SCAN": -90.2, "PBEsol": -56.7, "PBEsol on the mesh": -58.6}, "axial_b_MHz": {"HSE06": 1.28, "DD-PBE0": 1.69, "r²SCAN": 2.09, "PBEsol": 2.35, "PBEsol on the mesh": 2.38}, "principal_values_in_HSE06_MHz": [-98.3, -96.2, -93.4], "quadrupole_coupling_eQVzz/h_MHz": {"HSE06": 21.7, "DD-PBE0": 20.7, "r²SCAN": 18.4, "PBEsol": 14.1, "PBEsol on the mesh": 14.7}, "η_in_HSE06": 0.26}, {"nucleus": "⁶⁹Ga", "count": 1, "place_Å": "-4.07 0.51 -1.17", "from_the_nearest_atom_with_the_most_spin_Å": 1.96, "neighbours": "4 N at 1.92 to 1.96 Å", "spin_on_each_atom": {"HSE06": -0.008, "DD-PBE0": -0.007, "r²SCAN": -0.008, "PBEsol": -0.002, "PBEsol on the mesh": -0.002}, "spin_in_its_sphere_in_HSE06": {"s": -0.005, "p": -0.012, "d": 0.008}, "isotropic_a_MHz": {"HSE06": -95.4, "DD-PBE0": -90.8, "r²SCAN": -88.7, "PBEsol": -56.0, "PBEsol on the mesh": -59.8}, "axial_b_MHz": {"HSE06": 1.29, "DD-PBE0": 1.71, "r²SCAN": 2.09, "PBEsol": 2.36, "PBEsol on the mesh": 2.54}, "principal_values_in_HSE06_MHz": [-97.7, -95.6, -92.8], "quadrupole_coupling_eQVzz/h_MHz": {"HSE06": 22.3, "DD-PBE0": 21.2, "r²SCAN": 18.8, "PBEsol": 14.5, "PBEsol on the mesh": 15.3}, "η_in_HSE06": 0.28}, {"nucleus": "⁶⁹Ga", "count": 1, "place_Å": "-2.39 -0.47 -3.93", "from_the_nearest_atom_with_the_most_spin_Å": 1.99, "neighbours": "4 N at 1.92 to 1.99 Å", "spin_on_each_atom": {"HSE06": -0.005, "DD-PBE0": -0.005, "r²SCAN": -0.006, "PBEsol": 0.0, "PBEsol on the mesh": 0.0}, "spin_in_its_sphere_in_HSE06": {"s": -0.005, "p": -0.011, "d": 0.009}, "isotropic_a_MHz": {"HSE06": -80.5, "DD-PBE0": -78.3, "r²SCAN": -81.8, "PBEsol": -53.0, "PBEsol on the mesh": -56.1}, "axial_b_MHz": {"HSE06": -2.08, "DD-PBE0": -2.0, "r²SCAN": -2.26, "PBEsol": -2.04, "PBEsol on the mesh": -1.93}, "principal_values_in_HSE06_MHz": [-84.7, -80.3, -76.6], "quadrupole_coupling_eQVzz/h_MHz": {"HSE06": 26.6, "DD-PBE0": 25.4, "r²SCAN": 22.7, "PBEsol": 17.5, "PBEsol on the mesh": 18.5}, "η_in_HSE06": 0.33}, {"nucleus": "⁶⁹Ga", "count": 1, "place_Å": "-5.55 -2.30 -1.21", "from_the_nearest_atom_with_the_most_spin_Å": 3.36, "neighbours": "4 N at 1.93 to 1.95 Å", "spin_on_each_atom": {"HSE06": -0.002, "DD-PBE0": -0.002, "r²SCAN": -0.002, "PBEsol": -0.001, "PBEsol on the mesh": -0.001}, "spin_in_its_sphere_in_HSE06": {"s": -0.001, "p": -0.001}, "isotropic_a_MHz": {"HSE06": -10.7, "DD-PBE0": -11.8, "r²SCAN": -15.5, "PBEsol": -14.6, "PBEsol on the mesh": -14.1}, "axial_b_MHz": {"HSE06": 0.54, "DD-PBE0": 0.53, "r²SCAN": 0.56, "PBEsol": 0.54, "PBEsol on the mesh": 0.51}, "principal_values_in_HSE06_MHz": [-11.5, -11.1, -9.67], "axis_of_b_in_HSE06": "0.84 0.48 -0.25", "quadrupole_coupling_eQVzz/h_MHz": {"HSE06": -3.93, "DD-PBE0": -3.86, "r²SCAN": -3.47, "PBEsol": -2.53, "PBEsol on the mesh": -2.83}, "η_in_HSE06": 0.36}, {"nucleus": "¹⁴N", "count": 1, "place_Å": "-3.97 -3.24 -1.86", "from_the_nearest_atom_with_the_most_spin_Å": 2.88, "neighbours": "4 Ga at 1.92 to 1.96 Å", "spin_on_each_atom": {"HSE06": 0.06, "DD-PBE0": 0.065, "r²SCAN": 0.068, "PBEsol": 0.062, "PBEsol on the mesh": 0.06}, "spin_in_its_sphere_in_HSE06": {"s": 0.002, "p": 0.045}, "isotropic_a_MHz": {"HSE06": 4.0, "DD-PBE0": 3.43, "r²SCAN": 4.94, "PBEsol": 2.11, "PBEsol on the mesh": 1.99}, "core's_part_of_a_in_HSE06_MHz": -3.33, "axial_b_MHz": {"HSE06": 3.39, "DD-PBE0": 3.66, "r²SCAN": 3.83, "PBEsol": 3.29, "PBEsol on the mesh": 3.17}, "principal_values_in_HSE06_MHz": [10.8, 0.62, 0.61], "axis_of_b_in_HSE06": "0.57 0.82 0.03", "quadrupole_coupling_eQVzz/h_MHz": {"HSE06": 0.23, "DD-PBE0": 0.26, "r²SCAN": 0.27, "PBEsol": 0.25, "PBEsol on the mesh": 0.23}, "η_in_HSE06": 0.56}], "agreement_between_methods": {"about": "Each is against HSE06. The overlap is 1 − Σ|s − s′|/Σ(|s| + |s′|) over all atoms, and is 1 where their spins are the same. The counts and the mean are over the shells above that have a principal value of 5 MHz or more in HSE06, and the mean is of the changes' sizes, in the principal value whose axis lies nearest to that of HSE06's largest.", "DD-PBE0": {"overlap_of_the_atoms'_spins": 0.95, "shells_with_the_same_sign_of_a": "7 of 7", "same_strongest_shell": false, "mean_change_in_the_largest_principal_value_percent": 7}, "r²SCAN": {"overlap_of_the_atoms'_spins": 0.87, "shells_with_the_same_sign_of_a": "7 of 7", "same_strongest_shell": true, "mean_change_in_the_largest_principal_value_percent": 16}, "PBEsol": {"overlap_of_the_atoms'_spins": 0.64, "shells_with_the_same_sign_of_a": "6 of 7", "same_strongest_shell": false, "mean_change_in_the_largest_principal_value_percent": 41}}, "host_crystal": {"space_group": "P6_3mc", "primitive_cell_Å": ["3.1839 0.0000 0.0000", "-1.5920 2.7574 0.0000", "0.0000 0.0000 5.1846"], "supercell_matrix": [[3, -1, 1], [-2, -3, 2], [1, -2, -2]], "nearest_image_Å": 12.6}, "run_times": ["a rough start in PBEsol or PBEsol+U, an HSE06 relaxation, and the couplings in HSE06 and then in the three other methods, and in PBEsol on a mesh, in VASP (156 atoms): 8,886 s on 32 vCPUs (AMD EPYC)."]}